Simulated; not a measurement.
{"step": "CH2CO* → CH2* + CO*", "face": "Rh(111)", "about": "Part of a network of reactions for the thermal atomic layer deposition of Rh on itself. The slab was cut from the crystal at rev-vdW-DF2's lattice (a = 3.811 Å), and is 6.6 Å thick, with its lowest 50% of atoms held. In rev-vdW-DF2's tests of this slab with Cl, CO and an adatom, a finer k-mesh than the energies' moved an energy of adsorption by up to 0.01 eV (0.6%), a wider cell (where the site was the same) by 0.04 eV (2.1%), and more held layers by 0.06 eV (3.0%), where the percentages are of those energies' mean size. The clean slab has no moment in rev-vdW-DF2, but r²SCAN+rVV10 has a magnetic state that is 3 meV an atom lower, which isn't used.", "method": "Plane-wave PAW DFT in our DFT code. rev-vdW-DF2 made the structures and vibrations, from starts that learned potentials proposed, and r²SCAN+rVV10, optB88-vdW and RPBE are single points on those structures. optB88-vdW is close kin to rev-vdW-DF2, so their agreement shows little, and RPBE has no dispersion, so it binds large fragments too weakly. A star marks what is adsorbed. Each fragment is alone in its cell on a clean face, where a film that grows is crowded and rough. Energies are electronic, with no zero-point energy unless they say so. The slab is Rh64, with its lowest 32 atoms held, in a cell of 1.01 nm² by 22.5 Å, with a dipole correction. Its k-mesh is 2×2 shifted for structures and 3×3 shifted for energies, which are extrapolated from a Gaussian smearing of 0.2 eV. Each energy had a search for lower electronic states. rev-vdW-DF2's also tested for a magnet, and the other methods have spin only where it found one. Wavenumbers are with the slab held still, so by the reduced mass the stretch of a bond to one of its atoms is too low, by up to about half where that atom is much the lighter. Reactants and products are each at their lowest found, and apart, from runs that aren't among those timed here. Free molecules and solids were relaxed in rev-vdW-DF2 too, in cells and meshes of their own, and each method has one cutoff for them and the slab. Atoms count as bonded within 1.22 times the sum of their covalent radii plus 0.1 Å, and hollows of different stacking aren't told apart.", "search": "The learned potential PET-MAD began 18 scans and 40 guesses with the bonds half made, and refined the lowest, which it also tried at 24 other places. Another learned potential climbed from 32 copies of the lowest tops. DFT tried 4 of the lowest paths, and a lower one may exist. Moves between sites and conformers are taken to be faster than the step. One calculator jumped between all these structures, which is the likely cause of any warning on its trajectory's energy.", "known_errors": ["Against 15 barriers of small molecules on Ru, Rh, Ir and NiAl, derived from measurements (three are those of functionals that match molecular beams, one of them RPBE), the mean absolute error was 0.41 eV (46% of the mean size) in rev-vdW-DF2, 0.50 (55%) in r²SCAN+rVV10, 0.35 (39%) in optB88-vdW and 0.16 (18%) in RPBE. On average rev-vdW-DF2 put the 7 from the gas 0.56 eV (77%) too low, the 5 splittings on the surface 0.29 eV (31%) too low and the 3 recombinations 0.28 eV (22%) too high. In rev-vdW-DF2, 29 differences between them of over 0.2 eV (0.87 on average) were 58% off, and 86% had the right sign. So rev-vdW-DF2 missed our pass mark (0.2 eV and 25%, with differences under 50% off and 85% right in sign). RPBE met it. Trends between faces are barely tested. No measured case had a halogen, a precursor or a large ligand, or was on Mo or a silicide.", "A random 162 steps were searched again on PET-MAD alone, about three times as hard and from another seed. In rev-vdW-DF2 its top was over 0.1 eV lower (about 14% of a typical barrier) in 24, and that much higher in 11. Only 10 of the lower ones were converged saddles that lead to the products, and those were at most 0.5 eV lower.", "As a test of the program alone, VASP made r²SCAN+rVV10 single points on the same structures for 1099 steps of smaller fragments without spin. Its barriers differed from our DFT code's by a mean 0.004 eV (0.6% of their mean size), and by at most 0.03."], "outcome": "The top is a saddle that was converged on DFT's forces, with a negative curvature along its mode. DFT relaxations from its two sides gave the structures before and after it. Those could stop at 0.05 eV/Å, so either may be a shelf and no true minimum.", "top_above_the_reactants_eV": {"rev-vdW-DF2": 0.52, "r²SCAN+rVV10": 0.55, "optB88-vdW": 0.57, "RPBE": 0.39, "range": "0.18 eV, 35% of their mean size (0.05 eV without RPBE)"}, "top_above_the_free_molecule_eV": {"rev-vdW-DF2": -1.26, "r²SCAN+rVV10": -1.54, "optB88-vdW": -1.14, "RPBE": -0.42, "range": "1.12 eV, 103% of their mean size (0.40 eV without RPBE)", "signs": "agree"}, "reaction_energy_eV": {"rev-vdW-DF2": -0.77, "r²SCAN+rVV10": -0.82, "optB88-vdW": -0.69, "RPBE": -0.82, "range": "0.13 eV, 17% of their mean size (0.13 eV without RPBE)", "signs": "agree"}, "rates": {"about": "By transition-state theory, at kT/h over the highest in free energy of the top and the two sides, with no tunnelling, diffusion or count of equivalent paths. Where two fragments meet, a constant is per site, and is to be multiplied by both coverages. The adsorbate's atoms vibrate harmonically on a rigid slab, with imaginary modes and those under 50 cm⁻¹ raised to that, which understates the entropy of what is loosely bound.", "°C": [200, 300, 400], "forward": {"rev-vdW-DF2_zero_point_change_to_the_top_eV": -0.1, "rev-vdW-DF2_prefactor_over_the_top_at_300_°C_per_s": "4.3e+13", "log10_rate_constant_per_s": {"rev-vdW-DF2": [9.1, 10.0, 10.6], "r²SCAN+rVV10": [8.8, 9.7, 10.4], "optB88-vdW": [8.5, 9.5, 10.2], "RPBE": [10.4, 11.1, 11.5], "range": [1.9, 1.6, 1.3], "range_without_RPBE": [0.6, 0.5, 0.4]}}, "backward": {"rev-vdW-DF2_zero_point_change_to_the_top_eV": 0.04, "rev-vdW-DF2_prefactor_over_the_top_at_300_°C_per_s": "1.6e+13", "log10_rate_constant_per_s": {"rev-vdW-DF2": [-0.9, 1.6, 3.3], "r²SCAN+rVV10": [-1.8, 0.8, 2.7], "optB88-vdW": [-0.6, 1.8, 3.5], "RPBE": [-0.1, 2.3, 3.9], "range": [1.7, 1.5, 1.2], "range_without_RPBE": [1.2, 1.0, 0.8]}}, "from_the_gas": {"about": "Of an ideal gas that is trapped at every collision, and then either leaves or takes this step, on 15 sites a nm².", "collisions_per_site_and_s_at_10_Pa": [12000.0, 11000.0, 10000.0], "log10_chance_per_collision": {"rev-vdW-DF2": [0.0, 0.0, 0.0], "r²SCAN+rVV10": [0.0, 0.0, 0.0], "optB88-vdW": [0.0, 0.0, 0.0], "RPBE": [-0.1, -0.4, -0.7], "range": [0.1, 0.4, 0.7], "range_without_RPBE": [0.0, 0.0, 0.0]}}}, "in_rev-vdW-DF2": {"apart": {"CH2CO*": "C to 1 Rh; C to 3 Rh; O to 1 Rh", "CH2*": "C to 3 Rh; H to 1 Rh", "CO*": "C to 3 Rh"}, "along_the_path": {"before": {"eV_against_the_top_on_the_structures_mesh": -0.13, "parting_C1–C4_Å": 1.51, "bonded": "C to 3 Rh; C to 1 Rh"}, "top": {"eV_against_the_top_on_the_structures_mesh": 0.0, "parting_C1–C4_Å": 1.78, "bonded": "C to 3 Rh; C to 1 Rh"}, "after": {"eV_against_the_top_on_the_structures_mesh": -1.3, "parting_C1–C4_Å": 3.15, "bonded": "C to 3 Rh (×2); H to 1 Rh"}}, "at_the_top": {"bonds_to_the_slab_Å": {"C1–Rh(s)": [2.15, 2.2, 2.23], "C4–Rh(s)": [1.87]}, "own_bonds_Å": {"C1–H2": 1.12, "C1–H3": 1.12, "C1–C4": 1.78, "C4–O5": 1.17}, "bader_charge_e": -0.29, "bader_charges_e": {"C1": -0.35, "H2": 0.09, "H3": 0.08, "C4": 0.96, "O5": -1.07}, "work_function_eV": {"clean": 5.43, "with_it": 5.35}, "d_band_centre_of_the_bonded_atoms_when_clean_eV": -1.77, "largest_move_of_a_slab_atom_Å": 0.22, "wavenumbers_cm-1": "421i 49 126 172 351 366 432 437 516 833 880 1241 1873 2760 2822", "structure_Å": "C1 0.00 0.00 1.59; H2 -0.74 0.61 2.16; H3 0.14 -0.98 2.12; C4 1.50 0.83 2.07; O5 1.88 1.04 3.16; Rh(s) -1.36 0.77 0.04; Rh(s) 0.01 -1.59 0.04; Rh(s) 1.43 0.80 0.21"}}, "notes": ["No barrier was sought between the gas and its adsorbed state."], "run_times": ["a search for a fragment's poses with the learned potential PET-MAD (69 atoms): 134 s on 16 vCPUs (AMD EPYC).", "a search for a step's saddles with the learned potential PET-MAD (69 atoms): 688 s on 16 vCPUs (AMD EPYC).", "rev-vdW-DF2 search for a saddle and its ends in our DFT code, with the learned potential PET-MAD choosing the steps, 2 runs (69 atoms): 336 to 490 s each on 16 vCPUs (AMD EPYC).", "rev-vdW-DF2 relaxation of a slab in our DFT code (64 atoms): 27 s on 16 vCPUs (AMD EPYC).", "rev-vdW-DF2 single point on a slab in our DFT code, with a search for lower electronic states, 3 runs (64 to 69 atoms): 21 to 254 s each on 16 vCPUs (AMD EPYC).", "r²SCAN+rVV10 single point on a slab in our DFT code, with a search for lower electronic states, 2 runs (64 to 69 atoms): 103 to 133 s each on 16 vCPUs (AMD EPYC).", "optB88-vdW single point on a slab in our DFT code, with a search for lower electronic states, 2 runs (64 to 69 atoms): 43 to 46 s each on 16 vCPUs (AMD EPYC).", "RPBE single point on a slab in our DFT code, with a search for lower electronic states, 2 runs (64 to 69 atoms): 26 to 30 s each on 16 vCPUs (AMD EPYC).", "searches for saddles and their ends with a learned potential, and not DFT (69 atoms): 13 s on one shared H100.", "rev-vdW-DF2 force constants of an adsorbate by finite differences in our DFT code (69 atoms): 353 s on 16 vCPUs (AMD EPYC)."]}